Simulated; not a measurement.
{"title": "On CoCl₂(10-14), one Co atom takes 2 I in exchange for the surface's halide", "sort": "ligand exchange", "process": "A model of a step in thermal atomic layer etching. Materials and reagents are varied systematically, so this pair needn't be a known or workable etch.", "surface": "CoCl₂(10-14). The reacting atom is one of the top Co atoms, chosen for its low coordination. It starts with 5 Cl as neighbours, of which no Cl is terminal.", "notation": "Each energy is that of its equation's right side less the left, so it's negative where energy is released. What isn't in square brackets is a gas.", "series": [{"series": "On chlorides, heavier halides and chlorinated surfaces, a metal atom takes 2 I in exchange for the surface's halide", "what_changes": "the surface", "here": "CoCl₂(10-14)"}, {"series": "On the (10-14) face of a dichloride of the CdCl₂ type, a metal atom takes 2 I in exchange for the surface's halide", "what_changes": "the compound", "here": "CoCl₂"}, {"series": "On CoCl₂(10-14), one Co atom takes 2 of an anionic ligand in exchange for the surface's halide", "what_changes": "the ligand", "here": "I"}, {"series": "On CoCl₂(10-14), one Co atom takes one I after another", "what_changes": "their number", "here": 2}, {"series": "On chlorides, heavier halides and chlorinated surfaces, a metal atom takes as many I as its valence", "what_changes": "the surface", "here": "CoCl₂(10-14)"}], "method": {"slab": "The slab was cut from the crystal, at r²SCAN+rVV10's lattice, as a stoichiometric and nonpolar one whose ending the learned potential PET-MAD chose. Both its sides were relaxed in r²SCAN+rVV10 before its lowest atoms were held. Its ions start in high spin, all parallel. The searches for lower electronic states keep that order, and no Hubbard U is used. For this record DFT relaxed all but the 18 held atoms of the slab's 72 (Co₂₄Cl₄₈), in a periodic cell of 12.70 by 12.70 Å at 67° (1.49 nm²) that is 27.5 Å high.", "dft": "Plane-wave PAW DFT in our DFT code, with a cutoff of 570 eV (around which the plane waves fade out), the Γ point alone, Gaussian smearing of 0.02 eV and a dipole correction. Each gas is one molecule in a box, at the same cutoff. Structures were converged on r²SCAN+rVV10's own forces, to 0.03 eV/Å unless a doubt says otherwise, by our optimiser, in which a learned potential only chooses the next point. Each energy is then a single point with a search for lower electronic states, magnetic ones included. The values in HSE06-D3(BJ), rev-vdW-DF2, RPBE and ωB97M-V are such single points on r²SCAN+rVV10's structures, and not those methods' own minima or saddles. RPBE has no dispersion term, so can put a state that dispersion binds, as it does a large adsorbed molecule, far too high.", "search": "Each changed surface was searched with the potential PET-MAD-S 1.6, learned from r²SCAN without spin, with D3(BJ) added, in 144 to 480 relaxations from random starts, short hot dynamics, ligands placed anew and hops of anions. That potential was shown Mg in place of Co, and Zn for the reacting atom. The lowest forms were then annealed and ranked again by a second learned potential, for further starts. Only forms in which every ligand is whole and bonded to the reacting atom, and no other metal atom has moved by over 1.6 Å, were counted. Those counts include a deeper search, from new starts and with more moves of anions, for the surface with 2 I on its Co atom and 2 Cl fewer and the surface without its Co atom and 2 Cl. The vacancy was also searched without the limit on moves, which gained 0.1 eV at most. Molecules' shapes and spins were searched with the learned potential OrbMol-v2. DFT relaxed the lowest one or few of each, and its own lowest is given. A lower form may exist.", "crystal": "The bulk crystal is CoCl₂ in the space group R-3m, relaxed in r²SCAN+rVV10, with a 7×7×7 mesh of k-points. It starts as a ferromagnet, and its largest moment in μB ends at 2.7 in HSE06-D3(BJ), 2.5 in RPBE, 2.5 in rev-vdW-DF2, 2.6 in r²SCAN+rVV10 and 2.7 in ωB97M-V."}, "known_errors": ["This sort missed our check against the temperatures at which chlorosilanes and TiCl₄ begin to etch fluoride powders, which tests only an order. Over 17 cases, the energy of an atom's whole removal from one flat face in r²SCAN+rVV10 put 28 of 38 like pairs (74%) in the measured order, where the mark was 75% and chance gives 50%. Those cases rest on seven slabs, and no other ligand or sort of surface was tested.", "A search with twice the effort and another seed led DFT to a form of one of the changed surfaces over 0.1 eV lower in 11 of 46 repeated cases (by up to 1.33 eV). Those repeats were made without any deeper search. On halides, slabs with 1.5 to 2.1 times the atoms changed 12 cases' energies by 0.076 eV on average (2.1% of their mean size), and by at most 0.22. VASP, on the same structures and where it found the same total moments, changed 26 cases' energies by 0.035 eV on average (1.3% of their mean size), and by at most 0.18. A finer k-mesh changed 24 cases' energies by 0.007 eV on average (0.2% of their mean size), and by at most 0.08.", "With two or more ligands on the atom, one search alone can miss a far lower form. ", "Molecules and crystals passed our check of the changes between like cases, against measured or tabulated enthalpies, which include the vibrations that these energies lack. r²SCAN+rVV10's mean errors, with their shares of the enthalpies' mean size, were 0.17 eV (5%) for 19 sublimations of halides, 0.10 eV (9%) for 13 gaseous dimers and adducts, 0.31 eV (33%) for 9 gas reactions that each exchange two to four F for Cl (half of it from InF₃ alone) and 0.33 eV (35%) for 4 reactions that form gaseous acetylacetonates. In the first two groups its values mostly lie above the enthalpies. On r²SCAN+rVV10's structures the four shares were 4, 8, 50 and 52% in HSE06-D3(BJ); 11, 10, 39 and 46% in rev-vdW-DF2; 43, 42, 41 and 53% in RPBE; 4, 5, 35 and 24% in ωB97M-V.", "Energies are electronic ones, extrapolated to no smearing, with no zero-point, thermal or entropy terms and no spin–orbit coupling. They hold for this slab and coverage, and the slab's size wasn't varied for this case.", "These are differences between minima. No barrier was calculated, nor any decomposition of the ligands, and each gas is the one written molecule, though some would condense or form larger ones."], "values": [{"quantity": "energy to take up the last ligand from its acid", "definition": "[the surface with 1 I on its Co atom and 1 Cl fewer] + HI → [the surface with 2 I on its Co atom and 2 Cl fewer] + HCl", "eV": {"r²SCAN+rVV10": -0.12, "HSE06-D3(BJ)": -0.23, "rev-vdW-DF2": -0.25, "RPBE": -0.05, "ωB97M-V": -0.09}, "agreement": "The 4 methods with dispersion agree on the sign, and span 0.16 eV, or 133% of r²SCAN+rVV10's value. RPBE, without dispersion, has the same sign as r²SCAN+rVV10."}, {"quantity": "energy for the atom to leave with its ligands", "definition": "[the surface with 2 I on its Co atom and 2 Cl fewer] → [the surface without its Co atom and 2 Cl] + CoI₂", "eV": {"r²SCAN+rVV10": 2.73, "HSE06-D3(BJ)": 3.07, "rev-vdW-DF2": 2.17, "RPBE": 0.58, "ωB97M-V": 2.99}, "agreement": "The 4 methods with dispersion agree on the sign, and span 0.90 eV, or 33% of r²SCAN+rVV10's value. RPBE, without dispersion, has the same sign as r²SCAN+rVV10."}, {"quantity": "energy for the atom to leave as its plain halide", "definition": "[the starting surface] → [the surface without its Co atom and 2 Cl] + CoCl₂", "eV": {"r²SCAN+rVV10": 2.85, "HSE06-D3(BJ)": 3.03, "rev-vdW-DF2": 2.12, "RPBE": 0.88, "ωB97M-V": 3.11}, "agreement": "The 4 methods with dispersion agree on the sign, and span 0.99 eV, or 35% of r²SCAN+rVV10's value. RPBE, without dispersion, has the same sign as r²SCAN+rVV10."}, {"quantity": "energy of the whole removal from this site", "definition": "[the starting surface] + 2 HI → [the surface without its Co atom and 2 Cl] + CoI₂ + 2 HCl", "eV": {"r²SCAN+rVV10": 2.46, "HSE06-D3(BJ)": 2.6, "rev-vdW-DF2": 1.71, "RPBE": 0.44, "ωB97M-V": 2.79}, "agreement": "The 4 methods with dispersion agree on the sign, and span 1.08 eV, or 44% of r²SCAN+rVV10's value. RPBE, without dispersion, has the same sign as r²SCAN+rVV10."}, {"quantity": "energy of the whole removal from the bulk crystal", "definition": "[one Co atom's share of the bulk crystal] + 2 HI → CoI₂ + 2 HCl", "eV": {"r²SCAN+rVV10": 1.91, "HSE06-D3(BJ)": 1.93, "rev-vdW-DF2": 1.48, "RPBE": 0.33, "ωB97M-V": 2.06}, "agreement": "The 4 methods with dispersion agree on the sign, and span 0.58 eV, or 30% of r²SCAN+rVV10's value. RPBE, without dispersion, has the same sign as r²SCAN+rVV10."}], "notes": ["HSE06-D3(BJ)'s values are less sure, since the program warned of the starting surface, the surface with 1 I on its Co atom and 1 Cl fewer, the surface with 2 I on its Co atom and 2 Cl fewer and the surface without its Co atom and 2 Cl (dispersion reference change).", "D3's coefficients for Co switch near these structures, by a step of about 0.05 eV for each such atom, so HSE06-D3(BJ)'s values, and any that build on them, are less sure."], "states": {"about": "All of these are r²SCAN+rVV10's, unless a key names another method. An atom's number is its place in the cell, and a bonded neighbour is any atom within about 1.3 times the sum of the covalent radii. Atoms' moments are Hirshfeld's. A slab's gap and edges are those of the whole thin slab at its k-points, surface states and underside included, so they aren't the material's own. Where a molecule has no bound empty level, its LUMO is a state of its box. The dipole is the whole cell's, and is positive where its positive end is on top. Numbers differ from state to state. Positions are those of the reacting atom, its ligands and their bonded neighbours, or of the atoms around a vacancy, with the vacuum along +z.", "each": [{"state": "the starting surface", "formula": "Co₂₄Cl₄₈", "bonded_neighbours_Å": {"Co15": "Cl63 2.32, Cl62 2.32, Cl44 2.35, Cl60 2.49, Cl45 2.49"}, "bonds_that_tie_it_to_the_surface_Å": {"Co15": [2.32, 2.32, 2.35, 2.49, 2.49]}, "bader_charges_e": {"Co15": 1.21}, "moments_muB": {"cell": 72.0, "Co15": 2.64, "sizes on the other Co": "2.62 to 2.64"}, "gap_eV": {"r²SCAN+rVV10": 1.56, "HSE06-D3(BJ)": 3.9}, "band_edges_from_the_vacuum_eV": {"r²SCAN+rVV10": {"highest_filled": -6.66, "lowest_empty": -5.1}, "HSE06-D3(BJ)": {"highest_filled": -7.62, "lowest_empty": -3.72}}, "dipole_e_Å": 0.01, "positions_Å": "Co15 14.56 9.95 13.64; Cl44 14.70 9.74 11.30; Cl45 14.06 7.51 13.74; Cl60 17.00 9.46 13.74; Cl62 15.25 12.11 14.14; Cl63 12.31 10.15 14.15"}, {"state": "the surface with 1 I on its Co atom and 1 Cl fewer", "formula": "Co₂₄ICl₄₇", "other_starts_relaxed_by_dft_lie_higher_by_eV": [0.0, 0.03, 0.03, 0.39], "bonded_neighbours_Å": {"Co15": "Cl62 2.33, Cl44 2.36, Cl60 2.44, Cl45 2.53, I72 2.63"}, "bonds_that_tie_it_to_the_surface_Å": {"Co15": [2.33, 2.36, 2.44, 2.53]}, "ligands'_bonds_to_metal_atoms_Å": ["I: I72–Co15 2.63, I72–Co17 2.64"], "rise_from_its_starting_place_Å": 0.08, "bader_charges_e": {"Co15": 1.13, "I72": -0.4}, "moments_muB": {"cell": 72.0, "Co15": 2.61, "I72": 0.23, "sizes on the other Co": "2.61 to 2.64"}, "gap_eV": {"r²SCAN+rVV10": 1.46, "HSE06-D3(BJ)": 3.51}, "dipole_e_Å": 0.0}, {"state": "the surface with 2 I on its Co atom and 2 Cl fewer", "formula": "Co₂₄I₂Cl₄₆", "other_starts_relaxed_by_dft_lie_higher_by_eV": [0.02, 0.02, 0.02, 0.05], "bonded_neighbours_Å": {"Co15": "Cl61 2.31, Cl44 2.34, I71 2.60, I72 2.68"}, "bonds_that_tie_it_to_the_surface_Å": {"Co15": [2.31, 2.34]}, "ligands'_bonds_to_metal_atoms_Å": ["I: I71–Co15 2.60, I71–Co17 2.65", "I: I72–Co10 2.76, I72–Co15 2.68, I72–Co24 2.85"], "rise_from_its_starting_place_Å": 0.07, "bader_charges_e": {"Co15": 1.04, "I71": -0.39, "I72": -0.39, "sum over the ligands": -0.79}, "moments_muB": {"cell": 72.0, "Co15": 2.58, "I71": 0.23, "I72": 0.25, "sizes on the other Co": "2.61 to 2.64"}, "gap_eV": {"r²SCAN+rVV10": 1.34, "HSE06-D3(BJ)": 3.29}, "band_edges_from_the_vacuum_eV": {"r²SCAN+rVV10": {"highest_filled": -6.49, "lowest_empty": -5.15}, "HSE06-D3(BJ)": {"highest_filled": -7.16, "lowest_empty": -3.88}}, "dipole_e_Å": 0.02, "positions_Å": "Co10 17.54 11.99 13.68; Co15 14.63 10.11 13.71; Co17 11.58 7.88 13.71; Co24 17.11 9.29 11.38; Cl44 14.71 9.73 11.40; Cl61 15.29 12.31 14.01; I71 12.21 10.29 14.63; I72 17.13 9.31 14.23"}, {"state": "HI", "formula": "HI", "bonded_neighbours_Å": {"H1": "I2 1.61"}, "bader_charges_e": {"H1": -0.06, "I2": 0.06}}, {"state": "HCl", "formula": "HCl", "bonded_neighbours_Å": {"H1": "Cl2 1.28"}, "bader_charges_e": {"H1": 0.29, "Cl2": -0.29}}, {"state": "the surface without its Co atom and 2 Cl", "formula": "Co₂₃Cl₄₆", "other_starts_relaxed_by_dft_lie_higher_by_eV": [0.93], "bonded_neighbours_Å": {"Cl43": "Co7 2.34, Co23 2.34", "Cl59": "Co10 2.22, Co23 2.44", "Cl60": "Co16 2.22, Co7 2.44", "Co23": "Cl43 2.34, Cl53 2.43, Cl59 2.44, Cl56 2.50, Cl50 2.50, Cl48 2.52", "Co7": "Cl43 2.34, Cl53 2.43, Cl60 2.44, Cl45 2.50, Cl32 2.51, Cl30 2.52", "Co10": "Cl59 2.22, Cl58 2.27, Cl57 2.29, Cl56 2.29", "Co16": "Cl60 2.22, Cl61 2.27, Cl47 2.29, Cl45 2.29"}, "moments_muB": {"cell": 69.0, "sizes on the other Co": "2.60 to 2.64"}, "gap_eV": {"r²SCAN+rVV10": 1.39, "HSE06-D3(BJ)": 3.7}, "dipole_e_Å": 0.09, "positions_Å": "Co7 14.15 7.48 11.44; Co10 18.08 11.65 13.58; Co16 11.62 7.37 13.58; Co23 16.99 9.37 11.44; Cl43 14.69 9.75 11.33; Cl59 17.01 9.72 13.85; Cl60 13.81 7.60 13.85"}, {"state": "CoI₂", "formula": "CoI₂", "bonded_neighbours_Å": {"Co1": "I2 2.39, I3 2.39"}, "bader_charges_e": {"Co1": 0.75, "I2": -0.38, "I3": -0.38}, "moments_muB": {"molecule": 3.0, "Co1": 2.52, "I2": 0.24, "I3": 0.24}, "homo_lumo_gap_eV": {"r²SCAN+rVV10": 1.88, "HSE06-D3(BJ)": 3.33}, "positions_Å": "Co1 7.99 8.06 7.90; I2 9.96 9.34 8.32; I3 6.02 6.75 7.53"}, {"state": "CoCl₂", "formula": "CoCl₂", "bonded_neighbours_Å": {"Co1": "Cl2 2.06, Cl3 2.06"}, "bader_charges_e": {"Co1": 1.06, "Cl3": -0.53}, "moments_muB": {"molecule": 3.0, "Co1": 2.58, "Cl2": 0.21, "Cl3": 0.21}}]}, "run_times": ["r²SCAN+rVV10 relaxation in our DFT code, with the learned potential PET-MAD choosing the steps, 15 runs (69 to 72 atoms): 333 to 1,504 s each on 16 vCPUs (AMD EPYC, Intel Xeon).", "r²SCAN+rVV10 single point in our DFT code, with a search for lower electronic states, 15 runs (69 to 72 atoms): 234 to 1,462 s each on 16 vCPUs (AMD EPYC, Intel Xeon, Intel Xeon 6975P-C).", "search for low forms with the learned potential PET-MAD and D3(BJ), 7 runs (69 to 72 atoms): 426 to 1,533 s each on 16 vCPUs (AMD EPYC).", "search for low forms with the learned potential PET-MAD and D3(BJ) (72 atoms): 906 s on 32 vCPUs (Intel Xeon).", "rev-vdW-DF2 single point in our DFT code, with a search for lower electronic states, 5 runs (69 to 72 atoms): 100 to 525 s each on 16 vCPUs (AMD EPYC, Intel Xeon).", "RPBE single point in our DFT code, with a search for lower electronic states, 5 runs (69 to 72 atoms): 73 to 187 s each on 16 vCPUs (AMD EPYC, Intel Xeon).", "HSE06-D3(BJ) single point in our DFT code, with a search for lower electronic states, 2 runs (69 to 72 atoms): 38 to 58 s each on one H100.", "ωB97M-V single point in our DFT code, with a search for lower electronic states, 3 runs (69 to 72 atoms): 124 to 126 s each on one H200.", "anneals by molecular dynamics, and relaxations with a learned potential, and not DFT, 4 runs (69 to 72 atoms): 81 to 138 s each on one shared H100.", "HSE06-D3(BJ) single point in our DFT code, with a search for lower electronic states, 2 runs (72 atoms): 926 to 5,149 s each on 16 vCPUs (AMD EPYC, Intel Xeon).", "ωB97M-V single point in our DFT code, with a search for lower electronic states, 2 runs (72 atoms): 3,647 to 6,412 s each on 16 vCPUs (AMD EPYC, Intel Xeon).", "search for a molecule's low forms with the learned potential OrbMol-v2, 4 runs (2 to 3 atoms): 9 to 12 s each on 8 vCPUs (AMD EPYC).", "r²SCAN+rVV10 relaxation of a molecule in our DFT code, with the learned potential OrbMol-v2 choosing the steps, 4 runs (2 to 3 atoms): 12 to 206 s each on 16 vCPUs (AMD EPYC).", "r²SCAN+rVV10 single point of a molecule in our DFT code, with a search for lower electronic states, 3 runs (2 to 3 atoms): 37 to 79 s each on 8 vCPUs (AMD EPYC).", "rev-vdW-DF2 single point of a molecule in our DFT code, with a search for lower electronic states, 3 runs (2 to 3 atoms): 21 to 40 s each on 8 vCPUs (AMD EPYC).", "RPBE single point of a molecule in our DFT code, with a search for lower electronic states, 3 runs (2 to 3 atoms): 9 to 25 s each on 8 vCPUs (AMD EPYC).", "HSE06-D3(BJ) single point of a molecule in our DFT code, with a search for lower electronic states, 2 runs (2 atoms): 17 to 23 s each on 8 vCPUs (AMD EPYC).", "ωB97M-V single point of a molecule in our DFT code, with a search for lower electronic states, 2 runs (2 atoms): 60 to 90 s each on 8 vCPUs (AMD EPYC).", "r²SCAN+rVV10 single point of a molecule in our DFT code, with a search for lower electronic states (3 atoms): 82 s on 16 vCPUs (Intel Xeon).", "rev-vdW-DF2 single point of a molecule in our DFT code, with a search for lower electronic states (3 atoms): 36 s on 16 vCPUs (Intel Xeon).", "RPBE single point of a molecule in our DFT code, with a search for lower electronic states (3 atoms): 14 s on 16 vCPUs (AMD EPYC).", "HSE06-D3(BJ) single point of a molecule in our DFT code, with a search for lower electronic states (3 atoms): 372 s on 16 vCPUs (Intel Xeon).", "ωB97M-V single point of a molecule in our DFT code, with a search for lower electronic states (3 atoms): 303 s on 16 vCPUs (Intel Xeon).", "HSE06-D3(BJ) single point of a molecule in our DFT code, with a search for lower electronic states (3 atoms): 17 s on one H200.", "ωB97M-V single point of a molecule in our DFT code, with a search for lower electronic states (3 atoms): 27 s on one H200.", "HSE06-D3(BJ) single point in our DFT code, with a search for lower electronic states (69 atoms): 52 s on one H200.", "r²SCAN+rVV10 single point of the bulk crystal in our DFT code, with a search for lower electronic states (3 atoms): 8 s on 16 vCPUs (AMD EPYC).", "rev-vdW-DF2 single point of the bulk crystal in our DFT code, with a search for lower electronic states (3 atoms): 6 s on 16 vCPUs (AMD EPYC).", "RPBE single point of the bulk crystal in our DFT code, with a search for lower electronic states (3 atoms): 6 s on 16 vCPUs (AMD EPYC).", "HSE06-D3(BJ) single point of the bulk crystal in our DFT code, with a search for lower electronic states (3 atoms): 100 s on 16 vCPUs (AMD EPYC).", "ωB97M-V single point of the bulk crystal in our DFT code, with a search for lower electronic states (3 atoms): 30 s on one H200."]}